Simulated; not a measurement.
{"formula": "La2RuIr3As4", "space_group": "P-4m2", "property": "Mössbauer parameters", "of": {"nucleus": "99Ru"}, "method": {"name": "r²SCAN", "program": "dft", "known_error": "In our tests its isomer shifts missed 11 measured ones by 0.06 mm/s on average, of a range of 1.9."}, "notes": ["The parameters are for atoms at rest. Velocities are for the γ ray of 89.4 keV. The coupling is eQVzz, for the excited level's tabulated quadrupole moment Q of +231 mb (Stone, IAEA, INDC(NDS)-0833, 2021).", "The isomer shift is against Ru metal, from the density at the nucleus by a straight line that is fitted to the measured shifts of 11 sites. Four of those are complex ions, which we calculated in salts of our own choice. We haven't compared this nucleus's calculated couplings with measured ones.", "Spin–orbit coupling is left out, which can move the gradients at and beside Ir. In our tests it moved some heavy elements' by next to nothing, and Bi's in Bi₂Se₃ by over half."], "structure": {"cell": {"a": 4.34, "c": 9.893}, "sites": [["La", "2g", 0, 0.5, 0.2572], ["Ru", "1a", 0, 0, 0], ["Ir", "1b", 0.5, 0.5, 0], ["Ir", "2g", 0, 0.5, 0.6169], ["As", "1c", 0.5, 0.5, 0.5], ["As", "1d", 0, 0, 0.5], ["As", "2g", 0, 0.5, 0.8681]], "relaxed_in": "r²SCAN", "starting_structure": "a calculated one from the Alexandria database"}, "values": {"sites": {"Ru": {"isomer_shift_mm_per_s": -0.66, "quadrupole_coupling_mm_per_s": -0.49, "Vzz_1e21_V_per_m2": -6.37, "asymmetry": 0, "Vzz_axis": "along c"}}}, "ground_state": {"method": "r²SCAN", "program": "dft", "energy_above_hull_meV_per_atom": 1, "magnetic_order": "none"}, "notes_on_the_results": {"notes": ["By Löwdin's projections, Ru's d orbitals hold 7.48 electrons, and dxy + dx²−y² − (dxz + dyz)/2 − dz² is −0.31, with z along the axis of Vzz. These counts move charge from anions to cations, so they compare only between sites with like neighbours, and to about 0.03 electron. A positive imbalance makes Vzz more positive, but uneven p orbitals, which aren't counted, often outweigh it."]}, "run_times": {"this_property": ["r²SCAN single point with electric field gradients (10 atoms, 2,250 k-points): 32 s on 16 vCPUs (AMD EPYC).", "r²SCAN single point with electric field gradients (10 atoms, 968 k-points): 55 s on 4 vCPUs (AMD EPYC).", "r²SCAN single point (10 atoms, 486 k-points): 53 s on 4 vCPUs (AMD EPYC).", "Together these used 16 vCPU-minutes."]}}